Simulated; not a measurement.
{"formula": "Ba2MgGa", "space_group": "R3m", "property": "Bader charges", "method": {"name": "r²SCAN+rVV10, with Bader's analysis of the density", "program": "our DFT code", "known_error": "In our tests on over 100 crystals, our DFT code's and VASP's mean charges of an element differed by 0.01 e in the median, and by about 0.3 e at most, in perchlorates, where our DFT code's match a calculation with all the electrons."}, "notes": ["A Bader charge is not an oxidation state: in a salt it's usually smaller, and in an alloy it also counts how the atoms share the space.", "Our own script averages the atoms' charges, and gives any maximum of the density on a bond between two like atoms of a non-metal or metalloid to those atoms.", "Electrons between the atoms, as in an electride, count as an atom's unless the density has a maximum there."], "caution": "The crystal's structure or ground state is in some doubt; see the notes after the results.", "structure": {"cell": {"a": 4.913, "c": 24.535}, "sites": [["Ba", "3a", 0, 0, 0], ["Ba", "3a", 0, 0, 0.1759], ["Mg", "3a", 0, 0, 0.4213], ["Ga", "3a", 0, 0, 0.7578]], "relaxed_in": "r²SCAN+rVV10", "starting_structure": "a calculated one from the Alexandria database"}, "values": {"mean_charges_e": {"Ba": 0.83, "Mg": 0.91, "Ga": -2.57}, "mean_basin_volumes_Å3": {"Ba": 48.2, "Mg": 18.9, "Ga": 55.7}}, "ground_state": {"method": "r²SCAN+rVV10", "program": "our DFT code", "energy_above_hull_meV_per_atom": 86, "magnetic_order": "antiferromagnetic"}, "notes_on_the_results": {"notes": ["The remaining notes are on the crystal's structure and ground state.", "The crystal lies 86 meV per atom above another structure of this formula, one from Alexandria in space group Cmcm.", "Only some starts reach its moments, and DFT often gives such a metal moments that the real one lacks, so this one's may not be real."]}, "run_times": {"this_property": ["Our DFT code, r²SCAN+rVV10 single point with Bader charges (8 atoms, 675 k-points, spin-polarised): 3.1 min on 16 vCPUs (Intel Xeon)."]}}